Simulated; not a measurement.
{"material": "monolayer MoSSe (S side down) on Ta₂Se", "family": "contacts to monolayer semiconductors", "design": {"channel": "S-down-MoSSe", "contact": "Ta2Se", "face": null}, "system": "monolayer MoSSe (S side down) on Ta₂Se", "channel": "MoSSe (S side down)", "contact": "Ta₂Se", "contact_structure": "tetragonal", "contact_face": "(001)", "method": "One unstrained sheet on a slab of the contact, relaxed in r²SCAN+rVV10 by our DFT code, with 0.1 eV of Gaussian smearing, from a structure that the learned potential PET-MAD had chosen and relaxed. The free sheet's HSE06 band edges, with spin–orbit shifts from r²SCAN in VASP, are placed by the electrostatic potential at the sheet's innermost atoms. The values are the cells' weighted mean.", "check_against_measurements": {"summary": "Against published spectra of 18 monolayers on clean conductors (such as those of Bruix et al.), hole barriers were 0.20 eV off (root mean square, and 0.64 at worst), and the change from one channel to another 0.13 eV off, while three monolayer transistors' electron barriers (Xing et al. and Liu et al.) were 0.16 to 0.63 eV under the calculated ones. The change from one contact to another is much less sure: in those spectra it was 0.23 eV off, no better than predicting no change (0.20), and in devices, mostly of thicker flakes that were calculated as one sheet, it was 0.34 eV off against 0.42, a gain that rests on one laboratory's series, with only 5 of 14 large calculated changes measured at half their size or more. One more measured contact gave no result, as its relaxation didn't settle. A later comparison, with one spectrum each of MoSSe, WSSe, PtTe₂, phosphorene, arsenene and PbI₂ (such as that of Sakano et al.), was worse: their hole barriers were 0.38 eV off (0.73 for phosphorene), and a change of channel 0.41 eV, against 0.73 for predicting none. Beyond those, only the dichalcogenides of Mo and W, PtSe₂, InSe and GaSe were compared. The other properties, the metallic compounds and most of the other contacts weren't.", "properties": {"electron barrier": {"bar": "missed, with an error of 0.23 eV in a change of contact in spectra, against 0.20 for predicting no change, though it met the bar in devices and, over all the spectra, for a change of channel", "least_change_taken_as_resolved": "0.45 eV"}, "hole barrier": {"bar": "missed, with an error of 0.23 eV in a change of contact in spectra, against 0.20 for predicting no change, though it met the bar in devices and, over all the spectra, for a change of channel", "least_change_taken_as_resolved": "0.45 eV"}}, "failed": {"a barrier's change between two contacts, against spectra": "an error in a change of 0.23 eV, against a bar of 0.40 and 0.20 for predicting no change, though it beat that against devices"}}, "limits": "This is an ideal, clean and static contact to an undoped sheet, unlike a metal that is evaporated straight onto one. The free sheet's edges are moved rigidly, which leaves out the contact's screening of the gap and the mixing of their states. Barriers read from transistors can be far lower. Only pure Fe, Co and Ni have spin, and no charge density wave is looked for, though a contact's free top layer can relax into one. The sheet can shift one thin slab's work function by up to about 0.3 eV.", "notes": ["its edges are moved with the potential at its middle, so once carriers enter a band that lies on one side, the barriers can be off by about 0.3 eV"], "definitions": "The electron barrier is the sheet's conduction edge less the Fermi level, and the hole barrier the Fermi level less its valence edge. The spacing is between the two facing planes of atoms. The work of separation parts the two without letting either relax.", "free_sheet": {"structure": "Janus 2H", "lattice_A": [3.237, 3.237], "ionisation_energy_eV": 6.376, "electron_affinity_eV": 4.429}, "values": {"electron_barrier_eV": 0.145, "hole_barrier_eV": 1.802, "work_function_of_slab_underside_eV": 3.764, "vacuum_level_change_on_adding_sheet_eV": 0.068, "rigid_work_of_separation_J_per_m2": 0.37, "spacing_between_outer_planes_A": 3.253}, "cells": [{"contact_thickness": "1 layer", "contact_strains": [0.0193, -0.0191], "area_A2": 136.09, "weight": 1, "values": {"electron_barrier_eV": 0.145, "hole_barrier_eV": 1.802, "work_function_of_slab_underside_eV": 3.764, "vacuum_level_change_on_adding_sheet_eV": 0.068, "rigid_work_of_separation_J_per_m2": 0.37, "spacing_between_outer_planes_A": 3.253}, "largest_force_eV_per_A": 0.018, "structure_from_learned_potential": {"cell_A": [[-9.71, 0.0, 0.0], [4.855, -14.015, 0.0], [0.0, 0.0, 27.661]], "symbols": ["Mo", "S", "Se", "Mo", "S", "Se", "Mo", "S", "Se", "Mo", "S", "Se", "Mo", "S", "Se", "Mo", "S", "Se", "Mo", "S", "Se", "Mo", "S", "Se", "Mo", "S", "Se", "Mo", "S", "Se", "Mo", "S", "Se", "Mo", "S", "Se", "Mo", "S", "Se", "Mo", "S", "Se", "Mo", "S", "Se", "Se", "Se", "Se", "Se", "Se", "Se", "Se", "Se", "Se", "Se", "Se", "Se", "Ta", "Ta", "Ta", "Ta", "Ta", "Ta", "Ta", "Ta", "Ta", "Ta", "Ta", "Ta", "Ta", "Ta", "Ta", "Ta", "Ta", "Ta", "Ta", "Ta", "Ta", "Ta", "Ta", "Ta", "Ta", "Ta", "Ta", "Ta", "Ta", "Ta", "Ta", "Ta", "Ta", "Ta", "Ta", "Ta", "Ta", "Ta", "Ta", "Ta", "Ta", "Ta", "Ta", "Ta", "Ta", "Ta", "Ta", "Ta", "Se", "Se", "Se", "Se", "Se", "Se", "Se", "Se", "Se", "Se", "Se", "Se"], "positions_A": [[-11.4, -11.682, 18.966], [-11.405, -9.811, 17.435], [-11.393, -9.814, 20.648], [-13.017, -8.88, 18.976], [-13.028, -7.01, 17.452], [-13.011, -7.01, 20.657], [-14.634, -6.073, 18.984], [-14.634, -4.199, 17.462], [-14.634, -4.2, 20.661], [-16.254, -3.269, 18.977], [-16.249, -1.399, 17.446], [-16.252, -1.4, 20.655], [-8.158, -11.683, 18.967], [-8.15, -9.812, 17.437], [-8.165, -9.815, 20.65], [-9.779, -8.881, 18.96], [-9.777, -7.01, 17.429], [-9.78, -7.014, 20.644], [-11.399, -6.079, 18.965], [-11.404, -4.209, 17.436], [-11.395, -4.212, 20.649], [-13.015, -3.27, 18.975], [-13.017, -1.4, 17.443], [-13.016, -1.401, 20.655], [-14.634, -0.466, 18.971], [-14.632, 1.405, 17.438], [-14.634, 1.404, 20.648], [-4.924, -11.69, 18.98], [-4.924, -9.822, 17.463], [-4.923, -9.816, 20.66], [-6.542, -8.881, 18.978], [-6.53, -7.01, 17.456], [-6.546, -7.01, 20.659], [-8.159, -6.078, 18.967], [-8.152, -4.208, 17.438], [-8.163, -4.21, 20.651], [-9.779, -3.28, 18.966], [-9.778, -1.412, 17.439], [-9.779, -1.412, 20.65], [-11.398, -0.475, 18.972], [-11.39, 1.393, 17.446], [-11.401, 1.394, 20.655], [-8.161, -0.473, 18.972], [-8.167, 1.394, 17.445], [-8.156, 1.395, 20.655], [-7.282, -2.337, 14.201], [0.002, -14.017, 14.204], [-4.852, -4.678, 14.176], [-2.424, -2.336, 14.202], [0.002, 0.009, 14.205], [-4.852, -9.33, 14.176], [-2.419, -7.003, 14.188], [0.001, -4.668, 14.203], [-2.424, -11.672, 14.204], [0.001, -9.338, 14.203], [2.421, -7.004, 14.18], [2.427, -11.671, 14.202], [0.0, -2.332, 12.981], [-2.427, -14.012, 12.985], [-7.285, -4.668, 12.972], [-4.855, -2.334, 12.982], [2.428, -14.012, 12.985], [2.424, -9.34, 12.973], [-4.854, -7.004, 12.964], [-2.425, -4.668, 12.974], [-4.855, -11.675, 12.983], [-2.424, -9.34, 12.974], [-0.002, -7.004, 12.974], [-0.0, -11.676, 12.981], [-7.282, -2.336, 11.359], [0.001, -14.016, 11.362], [-4.854, -4.672, 11.349], [-2.426, -2.335, 11.36], [0.001, 0.002, 11.362], [-4.854, -9.343, 11.349], [-2.426, -7.007, 11.353], [0.001, -4.671, 11.36], [-2.426, -11.679, 11.36], [0.001, -9.344, 11.36], [2.428, -7.007, 11.351], [2.428, -11.679, 11.359], [0.0, -2.336, 9.824], [-2.428, -14.015, 9.824], [-7.282, -4.672, 9.824], [-4.855, -2.336, 9.824], [2.428, -14.015, 9.824], [2.428, -9.343, 9.824], [-4.855, -7.008, 9.824], [-2.428, -4.672, 9.824], [-4.855, -11.679, 9.824], [-2.428, -9.343, 9.824], [0.0, -7.008, 9.824], [0.0, -11.679, 9.824], [-7.282, -2.336, 8.215], [0.0, -14.015, 8.215], [-4.855, -4.672, 8.215], [-2.428, -2.336, 8.215], [0.0, 0.0, 8.215], [-4.855, -9.343, 8.215], [-2.428, -7.008, 8.215], [0.0, -4.672, 8.215], [-2.428, -11.679, 8.215], [0.0, -9.343, 8.215], [2.428, -7.008, 8.215], [2.428, -11.679, 8.215], [0.0, -2.336, 7.0], [-2.428, -14.015, 7.0], [-7.282, -4.672, 7.0], [-4.855, -2.336, 7.0], [2.428, -14.015, 7.0], [2.428, -9.343, 7.0], [-4.855, -7.008, 7.0], [-2.428, -4.672, 7.0], [-4.855, -11.679, 7.0], [-2.428, -9.343, 7.0], [0.0, -7.008, 7.0], [0.0, -11.679, 7.0]]}, "structure_after_dft": {"cell_A": [[-9.71, 0.0, 0.0], [4.855, -14.015, 0.0], [0.0, 0.0, 27.661]], "symbols": ["Mo", "S", "Se", "Mo", "S", "Se", "Mo", "S", "Se", "Mo", "S", "Se", "Mo", "S", "Se", "Mo", "S", "Se", "Mo", "S", "Se", "Mo", "S", "Se", "Mo", "S", "Se", "Mo", "S", "Se", "Mo", "S", "Se", "Mo", "S", "Se", "Mo", "S", "Se", "Mo", "S", "Se", "Mo", "S", "Se", "Se", "Se", "Se", "Se", "Se", "Se", "Se", "Se", "Se", "Se", "Se", "Se", "Ta", "Ta", "Ta", "Ta", "Ta", "Ta", "Ta", "Ta", "Ta", "Ta", "Ta", "Ta", "Ta", "Ta", "Ta", "Ta", "Ta", "Ta", "Ta", "Ta", "Ta", "Ta", "Ta", "Ta", "Ta", "Ta", "Ta", "Ta", "Ta", "Ta", "Ta", "Ta", "Ta", "Ta", "Ta", "Ta", "Ta", "Ta", "Ta", "Ta", "Ta", "Ta", "Ta", "Ta", "Ta", "Ta", "Ta", "Ta", "Se", "Se", "Se", "Se", "Se", "Se", "Se", "Se", "Se", "Se", "Se", "Se"], "positions_A": [[-11.399, -11.68, 18.968], [-11.405, -9.811, 17.442], [-11.391, -9.812, 20.657], [-13.016, -8.88, 18.978], [-13.03, -7.01, 17.461], [-13.008, -7.01, 20.669], [-14.633, -6.072, 18.989], [-14.634, -4.202, 17.473], [-14.632, -4.199, 20.675], [-16.252, -3.268, 18.98], [-16.245, -1.398, 17.457], [-16.252, -1.399, 20.668], [-8.157, -11.681, 18.969], [-8.149, -9.812, 17.444], [-8.165, -9.812, 20.659], [-9.778, -8.879, 18.958], [-9.777, -7.009, 17.432], [-9.778, -7.012, 20.649], [-11.398, -6.077, 18.963], [-11.405, -4.206, 17.442], [-11.393, -4.212, 20.657], [-13.014, -3.269, 18.978], [-13.021, -1.399, 17.456], [-13.014, -1.4, 20.668], [-14.633, -0.463, 18.977], [-14.633, 1.405, 17.448], [-14.633, 1.407, 20.661], [-4.923, -11.688, 18.982], [-4.924, -9.823, 17.471], [-4.922, -9.816, 20.673], [-6.54, -8.88, 18.98], [-6.526, -7.011, 17.465], [-6.547, -7.009, 20.67], [-8.158, -6.076, 18.965], [-8.149, -4.206, 17.444], [-8.163, -4.211, 20.659], [-9.778, -3.279, 18.964], [-9.778, -1.411, 17.447], [-9.778, -1.413, 20.66], [-11.396, -0.474, 18.973], [-11.39, 1.392, 17.456], [-11.4, 1.394, 20.666], [-8.16, -0.473, 18.973], [-8.166, 1.394, 17.454], [-8.156, 1.395, 20.666], [-7.286, -2.34, 14.204], [0.0, -14.025, 14.208], [-4.854, -4.679, 14.183], [-2.423, -2.338, 14.206], [0.0, 0.01, 14.211], [-4.854, -9.336, 14.184], [-2.42, -7.007, 14.191], [-0.001, -4.67, 14.207], [-2.424, -11.677, 14.204], [-0.001, -9.344, 14.204], [2.42, -7.007, 14.188], [2.424, -11.675, 14.203], [-0.0, -2.334, 12.983], [-2.429, -14.016, 12.982], [-7.287, -4.671, 12.972], [-4.854, -2.337, 12.975], [2.429, -14.015, 12.982], [2.424, -9.343, 12.972], [-4.854, -7.007, 12.963], [-2.422, -4.671, 12.974], [-4.855, -11.678, 12.977], [-2.424, -9.343, 12.973], [-0.001, -7.007, 12.975], [-0.0, -11.681, 12.98], [-7.284, -2.335, 11.355], [0.0, -14.017, 11.356], [-4.855, -4.672, 11.348], [-2.426, -2.335, 11.355], [0.0, 0.002, 11.357], [-4.855, -9.344, 11.348], [-2.425, -7.007, 11.35], [-0.0, -4.67, 11.355], [-2.427, -11.68, 11.355], [-0.0, -9.345, 11.354], [2.425, -7.008, 11.349], [2.427, -11.68, 11.354], [0.0, -2.336, 9.831], [-2.428, -14.015, 9.831], [-7.282, -4.672, 9.831], [-4.855, -2.336, 9.831], [2.428, -14.015, 9.831], [2.428, -9.343, 9.831], [-4.855, -7.008, 9.831], [-2.428, -4.672, 9.831], [-4.855, -11.679, 9.831], [-2.428, -9.343, 9.831], [0.0, -7.008, 9.831], [0.0, -11.679, 9.831], [-7.282, -2.336, 8.213], [0.0, -14.015, 8.213], [-4.855, -4.672, 8.213], [-2.428, -2.336, 8.213], [0.0, 0.0, 8.213], [-4.855, -9.343, 8.213], [-2.428, -7.008, 8.213], [0.0, -4.672, 8.213], [-2.428, -11.679, 8.213], [0.0, -9.343, 8.213], [2.428, -7.008, 8.213], [2.428, -11.679, 8.213], [0.0, -2.336, 6.983], [-2.428, -14.015, 6.983], [-7.282, -4.672, 6.983], [-4.855, -2.336, 6.983], [2.428, -14.015, 6.983], [2.428, -9.343, 6.983], [-4.855, -7.008, 6.983], [-2.428, -4.672, 6.983], [-4.855, -11.679, 6.983], [-2.428, -9.343, 6.983], [0.0, -7.008, 6.983], [0.0, -11.679, 6.983]]}}], "notes_on_the_results": {"notes": ["the sheet is polar, so its ionisation energy and affinity are those of the side that faces the contact; on the free sheet's far side the vacuum level differs from that side's by −0.74 eV, in r²SCAN", "in the slab's own method the sheet's conduction edge lies at −0.01 eV from the Fermi level, so with 0.1 eV of smearing electrons enter that band and hold the Fermi level there; the electron barrier uses HSE06's edge with its spin–orbit shift, which lies at +0.16 eV from that one"]}, "run_times": ["starting structure from the learned potential PET-MAD (117 atoms): 41 s on 16 vCPUs (AMD EPYC).", "r²SCAN+rVV10 relaxation in our DFT code (117 atoms): 333 s on 60 vCPUs (AMD EPYC).", "r²SCAN+rVV10 single point in our DFT code (117 atoms): 381 s on 60 vCPUs (Intel Xeon).", "r²SCAN+rVV10 single points on the whole and its two parts in our DFT code (117 atoms): 270 s on 60 vCPUs (Intel Xeon)."]}